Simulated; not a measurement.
{"formula": "YNi6Pd6", "space_group": "Immm", "property": "magnetic ground state among collinear orders", "method": {"name": "r²SCAN", "program": "dft", "known_error": "On metals of V to Ni other than oxides and halides in our tests, it told rightly whether a magnet has a net moment or is an antiferromagnet in 82 of 96, made strong magnets' net moments 14% too large on average, and gave moments to 13 of 22 that have no magnetic order. Its competing phases and elements may have used any of our builds. Put on one zero, their energies agreed within 0.13 meV per atom in nine of ten, but about one magnetic run in fifty ended in another state."}, "notes": ["The moments are spins alone, and a site's is that within a sphere whose radius is about 0.4 of its atom's shortest bond.", "A label such as Ni1 counts that element's sites, in the structure's order.", "Moments that are too large can reverse the polarisation's sign, as they do in iron.", "In our tests r²SCAN made most magnetic metals' net moments too large, a few by over half. A weak moment can be several times too large, and even a large one may not be real."], "caution": "Some of these results are doubtful; see the notes after them.", "values": {"magnetic_order": "ferromagnetic", "kind_of_order_is_decided_in_this_method": true, "net_moment_μB_per_formula_unit": 5.42, "magnetisation_T": 0.35, "site_moments_μB": {"Y": -0.06, "Ni1": 0.84, "Ni2": 0.86, "Pd1": 0.14, "Pd2": 0.15, "Pd3": 0.17}, "spin_polarisation_at_fermi_level_percent": -74, "list_of_orders": [{"order": "parallel spins", "energy_meV_per_magnetic_atom": 0}, {"order": "spins opposed in none of the Ni1–Ni2 pairs at 2.45 Å, none of the Ni2–Ni2 pairs at 2.45 Å and all of the Ni1–Ni1 pairs at 4.13 Å", "energy_meV_per_magnetic_atom": 8.3}, {"order": "spins opposed in 1/4 of the Ni1–Ni2 pairs at 2.45 Å, half of the Ni2–Ni2 pairs at 2.45 Å and none of the Ni1–Ni1 pairs at 4.13 Å", "energy_meV_per_magnetic_atom": 47}, {"order": "spins opposed in all of the Ni1–Ni2 pairs at 2.45 Å, none of the Ni2–Ni2 pairs at 2.45 Å and all of the Ni1–Ni1 pairs at 4.13 Å", "energy_meV_per_magnetic_atom": 88}]}, "structure": {"cell": {"a": 4.89, "b": 8.46, "c": 8.677}, "sites": [["Y", "2a", 0, 0, 0], ["Ni", "4j", 0.5, 0, 0.2379], ["Ni", "8k", 0.25, 0.25, 0.25], ["Pd", "4g", 0, 0.3439, 0], ["Pd", "4h", 0, 0.3105, 0.5], ["Pd", "4i", 0, 0, 0.3453]], "relaxed_in": "r²SCAN", "starting_structure": "a calculated one from the Alexandria database"}, "ground_state": {"method": "r²SCAN", "program": "dft", "energy_above_hull_meV_per_atom": 44}, "notes_on_the_results": {"notes": ["By their coarse meshes of k-points, the list's energies can be several meV off.", "The polarisation is averaged over about 0.1 eV, and is negative since it favours the minority spin.", "This is the lowest state found from 12 collinear starts. The list's distances and energies, per Ni, are from rougher runs with fewer k-points, on the structure relaxed from parallel spins. With the two compared states relaxed and with the full k-points, the best other state lies 7.3 meV per Ni higher. The list leaves out further states, from +47 up."]}}